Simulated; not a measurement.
{"material": "amorphous SiO₂/largely crystalline HfO₂ with an oxide layer of 75% Mo and 25% Ti", "family": "dipole layers between amorphous silica and largely crystalline hafnia", "design": {"dopant": "Mo", "codopant": "Ti", "share": 25}, "added_cations_1e14_per_cm2": {"Mo": 5.44, "Ti": 1.81}, "method": "Learned potentials made this structure. NEP89 quenched the two films, and PET-MAD relaxed them, and then, with every mass set to 25 u, melted the middle of the stack at 5000 K, held it at 3200 K for 4.5 ps, cooled it to 1400 K in 9 ps and then to 100 K, and relaxed it. r²SCAN at 500 eV (PAW, Γ point, dipole correction) then relaxed it for up to 12 steps, towards 0.12 eV/Å. Atoms tagged 0 stayed where the potentials put them, and those tagged 2 moved as one body. The undoped stacks' and crystalline oxides' values were calculated beforehand in the DFT code, with the same PAW files. A threshold shift is the vacuum step of a blank, which is the same stack with a layer of HfO₂, less this stack's.", "check_against_measurements": "This method missed its check: for six elements, differences between mean shifts were 0.32 V off, where 0.25 was allowed and predicting no change gives 0.44. That supports a large change's direction, and not its size. The other quantities are unchecked. No measured shift was compared for Mo. Measured with Ti alone, in other stacks: about +0.25 V for 1 nm of its oxide (Maeng et al., Applied Physics Letters 96, 082905, 2010).", "limits": "There is no silicon channel, gate metal or fixed charge, and the layer was put at the interface by hand. The potentials have no explicit long-range electrostatics. PET-MAD's energies favour large dipoles more than r²SCAN's do, so it probably exaggerates differences between layers. The slab's free faces can set its gap. The melt's height is fixed by an assumed volume for each oxide, which the added thickness mostly repeats.", "note": "This is one small glass. Its step scatters from glass to glass by 0.6 to 1.2 V, depending on the layer, so only the mean of many is a prediction. A state's shares are as the DFT code divides it among the atoms, and another division would give other shares.", "zero_of_the_shifts": "The blank only adds HfO₂ to HfO₂, which should shift nothing, yet its vacuum step lies 0.26 ± 0.05 V from that of the stack with no layer, for an unknown cause. So the zero of these shifts is unsure by about that much, and those from the blank were mostly more negative than the measured ones.", "threshold_shift_of_all_cells_V": {"mean": -0.298, "standard_error": 0.073, "cells": 119, "mean_from_the_stack_with_no_layer": -0.015}, "r2SCAN": {"vacuum_step_hafnia_less_silica_eV": -1.641, "slab_gap_eV": 2.798, "highest_filled_state_shares": {"Si": 0.0, "O": 0.94, "Hf": 0.04, "Ti": 0.0, "Mo": 0.01}, "lowest_empty_state_shares": {"Si": 0.01, "O": 0.37, "Hf": 0.02, "Ti": 0.06, "Mo": 0.54}, "threshold_shift_V": 0.036, "largest_force_left_eV_per_angstrom": 0.108, "dopants": {"Mo": {"effective_coordination_number": 4.31, "oxygen_bond_angstrom": 1.809, "share_of_its_oxygens_on_Si": 0.31, "share_of_its_oxygens_on_Hf": 0.31}, "Ti": {"effective_coordination_number": 4.62, "oxygen_bond_angstrom": 1.882, "share_of_its_oxygens_on_Si": 0.0, "share_of_its_oxygens_on_Hf": 0.44}}, "Si_O_Si_bridges": 44, "oxygens_on_one_Si": 8, "O_O_bonds": 0}, "structure_from_the_learned_potentials": {"cell_angstrom": [10.5, 10.5, 31.0], "elements": "Si Si O O Si O O Si O Si Si Si O O O O Si Si O O O O Si O O O O O Si O Si O O O O O Si O Si O Si O O O O O O O O O Si O Si Si Si Si O Si O O O O O Si Si O O O O O O Si O Hf O Hf O O O O O O O O O Hf O Hf Hf O O O O O O Hf Hf O Hf Hf O O O O O O Hf Hf O Hf Hf Hf O O Hf O Hf O O Hf O Hf O O Hf Hf O Hf O O O O O O Hf O O O O Hf O Hf O O O Ti O O O O Mo O O Mo O O O O Mo O Ti Mo O O O O O O Mo O O Mo O O", "tags": "011000010001101000101101010110100101011010111000000101110001111011010101222121111121211212211212111121122221112122212222222212112221112211221111111111111111111111111111111111", "positions_angstrom": [[4.136, 7.156, 6.639], [7.733, 0.103, 11.906], [3.034, 0.761, 11.98], [8.192, 3.64, 8.957], [0.783, 10.255, 6.291], [3.46, 0.611, 9.323], [5.888, 6.121, 8.857], [4.094, 6.471, 11.905], [10.328, 5.417, 8.235], [1.398, 2.364, 6.784], [1.23, 7.497, 6.21], [6.738, 7.84, 12.741], [9.206, 9.954, 11.632], [1.045, 3.868, 6.36], [4.87, 2.404, 10.726], [9.166, 0.664, 9.156], [3.33, 0.616, 7.715], [4.938, 7.411, 9.254], [5.322, 6.993, 12.826], [4.761, 0.127, 7.176], [3.074, 3.965, 16.383], [6.832, 9.136, 11.707], [5.347, 4.935, 7.835], [0.108, 5.494, 20.05], [4.253, 4.158, 8.744], [3.095, 2.356, 14.166], [7.31, 9.97, 7.392], [1.24, 6.3, 10.209], [10.389, 9.237, 10.78], [4.71, 5.647, 6.52], [8.517, 2.982, 10.528], [0.608, 2.029, 8.165], [0.932, 1.259, 5.655], [0.783, 0.014, 10.172], [3.703, 7.352, 8.197], [0.857, 3.572, 14.954], [5.804, 9.42, 7.46], [4.299, 4.958, 11.346], [8.9, 5.4, 12.653], [8.168, 1.87, 7.01], [0.068, 1.352, 9.544], [9.794, 10.191, 6.887], [7.246, 0.452, 13.417], [2.588, 2.938, 10.408], [2.581, 6.561, 12.501], [0.265, 6.257, 5.766], [1.03, 7.616, 7.839], [5.348, 8.243, 6.392], [2.071, 10.156, 7.309], [5.714, 8.797, 8.964], [7.937, 3.423, 7.383], [10.105, 2.539, 10.542], [8.584, 0.428, 7.634], [3.459, 1.534, 10.643], [4.027, 3.767, 10.3], [1.138, 6.796, 11.764], [6.418, 3.913, 7.207], [10.377, 4.962, 6.673], [2.784, 7.264, 5.782], [4.225, 7.485, 10.666], [0.842, 8.396, 11.794], [8.413, 4.264, 11.558], [7.701, 1.609, 11.115], [0.256, 6.779, 9.004], [2.294, 2.893, 15.498], [7.897, 6.704, 12.569], [2.973, 2.084, 7.086], [9.884, 8.036, 9.712], [0.846, 8.879, 5.44], [10.413, 5.953, 12.394], [8.918, 4.305, 6.428], [2.976, 0.83, 13.595], [3.56, 0.313, 25.496], [10.18, 7.31, 24.033], [6.046, 2.061, 23.733], [3.516, 5.513, 21.324], [6.043, 5.56, 23.74], [7.888, 5.092, 19.438], [7.237, 1.757, 20.502], [9.003, 4.746, 14.15], [2.839, 4.921, 18.907], [2.035, 0.374, 21.566], [0.794, 9.059, 23.741], [8.392, 5.775, 16.55], [0.792, 5.561, 23.746], [3.986, 9.271, 17.974], [4.017, 7.249, 18.15], [2.267, 2.061, 25.125], [5.838, 0.378, 20.094], [8.808, 3.809, 25.502], [8.769, 2.066, 23.537], [2.158, 2.031, 19.536], [2.553, 9.24, 16.58], [3.522, 2.068, 23.541], [8.27, 0.934, 18.018], [10.179, 3.81, 24.03], [3.232, 2.13, 21.36], [4.627, 7.338, 21.923], [6.137, 3.661, 20.262], [8.912, 2.222, 21.439], [6.044, 9.06, 23.738], [0.33, 6.138, 15.653], [7.562, 3.945, 21.628], [3.52, 9.058, 23.544], [3.558, 3.81, 25.499], [8.766, 5.56, 23.545], [2.266, 5.559, 25.13], [3.205, 9.183, 21.348], [8.575, 3.154, 16.29], [8.904, 8.912, 21.442], [2.265, 9.059, 25.128], [0.858, 0.431, 19.734], [8.808, 0.313, 25.491], [8.807, 7.31, 25.503], [7.515, 9.059, 25.126], [0.017, 9.034, 20.177], [10.183, 0.311, 24.024], [6.367, 3.809, 25.551], [3.517, 5.56, 23.543], [7.516, 2.061, 25.121], [3.557, 7.31, 25.498], [4.932, 0.311, 24.027], [6.369, 0.312, 25.551], [1.117, 3.809, 25.557], [8.96, 5.477, 21.409], [7.514, 5.559, 25.128], [4.689, 3.824, 21.912], [6.004, 7.455, 20.381], [1.12, 0.311, 25.551], [1.117, 7.312, 25.561], [6.366, 7.311, 25.554], [7.225, 9.386, 20.492], [4.744, 2.183, 20.063], [4.629, 0.276, 21.831], [4.929, 3.81, 24.026], [8.769, 9.056, 23.543], [6.531, 3.084, 18.236], [7.621, 7.085, 21.436], [0.795, 2.062, 23.738], [4.929, 7.308, 24.027], [0.254, 8.796, 15.637], [1.112, 3.774, 19.357], [2.269, 7.255, 20.92], [10.048, 3.83, 21.982], [2.525, 9.703, 19.381], [1.547, 7.713, 16.398], [1.867, 1.619, 16.372], [2.931, 6.528, 15.913], [6.456, 1.166, 15.768], [1.28, 7.273, 18.141], [7.439, 2.074, 17.094], [5.302, 0.248, 18.236], [4.454, 0.072, 13.944], [0.676, 0.09, 15.97], [4.75, 8.992, 20.007], [0.412, 0.09, 17.785], [6.788, 8.554, 14.231], [5.328, 5.215, 17.107], [3.698, 5.602, 17.326], [10.181, 2.252, 19.845], [0.711, 7.286, 19.841], [10.066, 4.596, 15.765], [6.623, 7.429, 18.357], [2.199, 3.949, 21.233], [0.165, 4.191, 17.468], [10.064, 7.238, 21.903], [9.308, 7.343, 18.76], [9.662, 0.331, 21.818], [5.997, 10.175, 14.763], [1.74, 0.086, 14.248], [5.228, 5.551, 20.143], [8.028, 6.363, 18.147], [5.315, 9.329, 16.138], [9.762, 0.809, 15.412]]}, "structure_after_r2SCAN": {"cell_angstrom": [10.5, 10.5, 31.0], "elements": "Si Si O O Si O O Si O Si Si Si O O O O Si Si O O O O Si O O O O O Si O Si O O O O O Si O Si O Si O O O O O O O O O Si O Si Si Si Si O Si O O O O O Si Si O O O O O O Si O Hf O Hf O O O O O O O O O Hf O Hf Hf O O O O O O Hf Hf O Hf Hf O O O O O O Hf Hf O Hf Hf Hf O O Hf O Hf O O Hf O Hf O O Hf Hf O Hf O O O O O O Hf O O O O Hf O Hf O O O Ti O O O O Mo O O Mo O O O O Mo O Ti Mo O O O O O O Mo O O Mo O O", "tags": "011000010001101000101101010110100101011010111000000101110001111011010101222121111121211212211212111121122221112122212222222212112221112211221111111111111111111111111111111111", "positions_angstrom": [[4.136, 7.156, 6.639], [7.807, 0.088, 11.826], [3.121, 0.774, 11.956], [8.192, 3.64, 8.957], [0.783, 10.255, 6.291], [3.46, 0.611, 9.323], [5.888, 6.121, 8.857], [4.16, 6.468, 11.905], [10.328, 5.417, 8.235], [1.398, 2.364, 6.784], [1.23, 7.497, 6.21], [6.836, 7.839, 12.685], [9.294, 9.958, 11.636], [1.045, 3.868, 6.36], [4.926, 2.41, 10.676], [9.166, 0.664, 9.156], [3.33, 0.616, 7.715], [4.938, 7.411, 9.254], [5.414, 6.998, 12.786], [4.761, 0.127, 7.176], [3.186, 4.01, 16.366], [6.92, 9.122, 11.625], [5.347, 4.935, 7.835], [0.315, 5.58, 19.873], [4.253, 4.158, 8.744], [3.3, 2.368, 14.162], [7.31, 9.97, 7.392], [1.307, 6.312, 10.161], [10.453, 9.221, 10.774], [4.71, 5.647, 6.52], [8.547, 2.973, 10.5], [0.608, 2.029, 8.165], [0.932, 1.259, 5.655], [0.813, -0.002, 10.132], [3.703, 7.352, 8.197], [1.034, 3.585, 14.84], [5.804, 9.42, 7.46], [4.377, 4.956, 11.347], [8.977, 5.39, 12.591], [8.168, 1.87, 7.01], [0.079, 1.334, 9.534], [9.794, 10.191, 6.887], [7.324, 0.462, 13.326], [2.635, 2.953, 10.435], [2.642, 6.535, 12.49], [0.265, 6.257, 5.766], [1.03, 7.616, 7.839], [5.348, 8.243, 6.392], [2.071, 10.156, 7.309], [5.714, 8.797, 8.964], [7.937, 3.423, 7.383], [10.131, 2.525, 10.532], [8.584, 0.428, 7.634], [3.511, 1.552, 10.621], [4.067, 3.776, 10.302], [1.217, 6.781, 11.721], [6.418, 3.913, 7.207], [10.377, 4.962, 6.673], [2.784, 7.264, 5.782], [4.238, 7.487, 10.668], [0.922, 8.383, 11.773], [8.45, 4.253, 11.527], [7.73, 1.593, 11.055], [0.256, 6.779, 9.004], [2.448, 2.923, 15.457], [7.986, 6.699, 12.51], [2.973, 2.084, 7.086], [9.896, 8.02, 9.734], [0.846, 8.879, 5.44], [10.487, 5.926, 12.318], [8.918, 4.305, 6.428], [3.117, 0.86, 13.565], [3.764, 0.412, 25.28], [10.384, 7.41, 23.816], [6.25, 2.16, 23.516], [3.708, 5.602, 21.04], [6.248, 5.659, 23.523], [8.107, 5.132, 19.233], [7.419, 1.867, 20.319], [9.102, 4.728, 14.078], [3.061, 5.072, 18.86], [2.239, 0.476, 21.41], [0.999, 9.158, 23.524], [8.671, 5.932, 16.413], [0.997, 5.66, 23.529], [4.14, 9.375, 17.794], [4.182, 7.342, 17.987], [2.471, 2.161, 24.908], [6.036, 0.481, 19.866], [9.013, 3.909, 25.284], [8.974, 2.165, 23.32], [2.353, 2.126, 19.36], [2.688, 9.274, 16.411], [3.727, 2.167, 23.324], [8.363, 0.993, 17.908], [10.384, 3.91, 23.813], [3.437, 2.23, 21.166], [4.828, 7.435, 21.704], [6.333, 3.758, 20.081], [9.102, 2.329, 21.23], [6.249, 9.159, 23.521], [0.544, 6.178, 15.381], [7.76, 4.046, 21.446], [3.725, 9.158, 23.327], [3.762, 3.909, 25.282], [8.971, 5.659, 23.328], [2.47, 5.658, 24.913], [3.412, 9.289, 21.147], [8.786, 3.217, 16.21], [9.104, 9.001, 21.216], [2.47, 9.158, 24.911], [1.034, 0.548, 19.609], [9.013, 0.412, 25.274], [9.011, 7.41, 25.286], [7.719, 9.158, 24.909], [0.259, 9.135, 20.02], [10.387, 0.41, 23.807], [6.572, 3.908, 25.334], [3.722, 5.659, 23.326], [7.721, 2.161, 24.904], [3.762, 7.409, 25.281], [5.137, 0.41, 23.81], [6.574, 0.412, 25.334], [1.322, 3.908, 25.34], [9.152, 5.572, 21.204], [7.719, 5.658, 24.911], [4.897, 3.932, 21.691], [6.212, 7.572, 20.201], [1.324, 0.411, 25.334], [1.321, 7.412, 25.344], [6.571, 7.41, 25.336], [7.428, 9.475, 20.267], [4.94, 2.278, 19.867], [4.848, 0.364, 21.619], [5.133, 3.909, 23.809], [8.973, 9.156, 23.326], [6.666, 3.177, 18.032], [7.816, 7.187, 21.264], [0.999, 2.162, 23.521], [5.134, 7.408, 23.81], [0.343, 8.848, 15.54], [1.328, 3.873, 19.185], [2.478, 7.362, 20.72], [10.244, 3.935, 21.772], [2.716, 9.833, 19.214], [1.678, 7.764, 16.213], [1.993, 1.654, 16.324], [3.109, 6.574, 15.749], [6.601, 1.217, 15.631], [1.408, 7.319, 17.946], [7.595, 2.144, 16.938], [5.42, 0.389, 18.035], [4.563, 0.055, 13.882], [0.782, 0.146, 15.88], [4.952, 9.096, 19.788], [0.518, 0.132, 17.684], [6.932, 8.57, 14.15], [5.488, 5.326, 16.87], [3.874, 5.705, 17.174], [10.378, 2.364, 19.653], [0.9, 7.375, 19.681], [10.265, 4.657, 15.615], [6.796, 7.473, 18.163], [2.397, 4.029, 21.082], [0.381, 4.325, 17.326], [10.271, 7.33, 21.683], [9.432, 7.471, 18.772], [9.869, 0.433, 21.582], [6.135, 10.2, 14.672], [1.841, 0.154, 14.188], [5.467, 5.658, 19.932], [8.236, 6.46, 18.009], [5.494, 9.338, 16.059], [9.882, 0.892, 15.316]]}, "run_times": ["melt and quench of 2 cells with the learned potential PET-MAD, 64 runs (174 atoms): 2,381 to 6,620 s each on 4 vCPUs (AMD EPYC, Intel Xeon).", "r²SCAN relaxation, 127 runs (174 atoms): 99 to 1,526 s each on 16 vCPUs (AMD EPYC, Intel Xeon).", "HSE06 single point, 4 runs (174 atoms): 614 to 946 s each on 16 vCPUs (AMD EPYC, Intel Xeon)."]}